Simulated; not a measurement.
{"series": "A molecule breaks one of a surface atom's bonds (the proton's relay: none; the surface: α-cristobalite SiO₂(101) with 4.9 single silanols per nm²; the site: 1; the bond: to *O (a back bond); the atom's end groups: Br; the atom's bonds to the solid: 3)", "what_changes": "the etchant", "about": "These values are gathered from the members' own records, and the series may have further members that aren't given here. A pair of members is compared in the methods that have both. The methods disagree on it if two put it in opposite orders, each by more than any stated margin, and it's otherwise too close to tell if one is within that margin. Signs are counted likewise. A percentage is null where the mean size is within the margin. Agreement between methods doesn't show that they're right.", "quantities": [{"quantity": "the barrier from the lowest earlier minimum on the surface to the saddle, in eV", "methods_and_checks": ["Plane-wave PAW DFT on slabs in VASP 6.6.1, with no zero-point terms. A learned potential proposed the structures, r²SCAN+rVV10 converged them, and any other method is a single point on those. Where 17 saddles from the same search were set against experiments, mostly for small molecules on silicon and metals, r²SCAN+rVV10's energy from the gas was off by 0.38 eV on average (70% of their mean size), and too low in 16. Against seven measured activation energies of eliminations from silanes, halodisilanes and germanes in the gas, r²SCAN+rVV10 with zero-point terms was off by 0.18 eV on average (8%), and missed our mark on the changes between like reactions (0.28 eV off, or about 100% of their mean size). On those molecules ωB97M-V (7%) and CCSD(T) (5%) met our marks. The highest step of one atom's removal didn't predict the measured activation energies of eight whole etches of Si and SiO₂, and missed our mark. Three of those, all by halogens or their atoms, had a stage for which no path to a stable product was found, and the other five were off by 0.8 eV on average (about 80%). These checks, and any counts of repeated searches, are from calculations in our DFT code, another code. The quickest 26 of 28 steps that were searched afresh in both codes had the same sort of outcome, though in one a search found only a part of the path. Their r²SCAN+rVV10 barriers and other energies differed by a mean 0.018 eV (under 2%), and by at most 0.05 eV but for two reaction energies (0.13 and 0.28 eV), whose searches probably found different products. The other 2 weren't compared. RPBE has no dispersion term, so can put a state that dispersion binds, as it does a large adsorbed molecule, far too high. The methods' agreement is therefore also counted without it. A value “on a cluster” is a hybrid's on the slab, corrected to the named method on a cluster that is cut from it, and so isn't independent of that hybrid's."], "members": [{"member": "HCl", "note": "It counts from an adsorbed form off the path, in which the gas lies 5.6 Å from the nearest of the surface's reacting atoms, and 0.18 eV of it in r²SCAN+rVV10 is only the rise from there to the path's start.", "r²SCAN+rVV10": 1.83, "CCSD(T) on a cluster": 2.01, "HSE06-D3(BJ)": 1.84, "rev-vdW-DF2": 1.72, "RPBE": 1.89, "ωB97M-V on a cluster": 1.88}, {"member": "HF", "r²SCAN+rVV10": 1.66, "HSE06-D3(BJ)": 1.74, "rev-vdW-DF2": 1.58, "RPBE": 1.8}, {"member": "H₂O", "note": "Its own record lists a doubt.", "r²SCAN+rVV10": 1.86, "CCSD(T) on a cluster": 2.06, "HSE06-D3(BJ)": 1.9, "rev-vdW-DF2": 1.78, "RPBE": 2.08, "ωB97M-V on a cluster": 1.95}], "agreement": {"margin": 0.03, "all methods but CCSD(T) on a cluster and RPBE and ωB97M-V on a cluster": {"on_each_member's_sign": {"agree": 3, "disagree": 0}, "on_each_pair's_order": {"agree": 2, "disagree": 0, "too_close_to_tell": 1}}, "all methods": {"on_each_member's_sign": {"agree": 3, "disagree": 0}, "on_each_pair's_order": {"agree": 2, "disagree": 0, "too_close_to_tell": 1}}, "HSE06-D3(BJ) against r²SCAN+rVV10": {"on_each_member's_sign": {"agree": 3, "disagree": 0}, "on_each_pair's_order": {"agree": 2, "disagree": 0, "too_close_to_tell": 1}, "mean_difference": 0.0433, "mean_absolute_difference_as_percent_of_the_mean_size": 2.4, "mean_absolute_difference_in_changes_between_members_as_percent_of_their_mean_size": 35.0}, "rev-vdW-DF2 against r²SCAN+rVV10": {"on_each_member's_sign": {"agree": 3, "disagree": 0}, "on_each_pair's_order": {"agree": 2, "disagree": 0, "too_close_to_tell": 1}, "mean_difference": -0.09, "mean_absolute_difference_as_percent_of_the_mean_size": 5.0, "mean_absolute_difference_in_changes_between_members_as_percent_of_their_mean_size": 15.0}, "RPBE against r²SCAN+rVV10": {"on_each_member's_sign": {"agree": 3, "disagree": 0}, "on_each_pair's_order": {"agree": 2, "disagree": 0, "too_close_to_tell": 1}, "mean_difference": 0.14, "mean_absolute_difference_as_percent_of_the_mean_size": 7.9, "mean_absolute_difference_in_changes_between_members_as_percent_of_their_mean_size": 80.0}, "CCSD(T) on a cluster against r²SCAN+rVV10": {"on_each_member's_sign": {"agree": 2, "disagree": 0}, "on_each_pair's_order": {"agree": 0, "disagree": 0, "too_close_to_tell": 1}, "mean_difference": 0.19, "mean_absolute_difference_as_percent_of_the_mean_size": 10.3, "mean_absolute_difference_in_changes_between_members_as_percent_of_their_mean_size": 66.7}, "ωB97M-V on a cluster against r²SCAN+rVV10": {"on_each_member's_sign": {"agree": 2, "disagree": 0}, "on_each_pair's_order": {"agree": 0, "disagree": 0, "too_close_to_tell": 1}, "mean_difference": 0.07, "mean_absolute_difference_as_percent_of_the_mean_size": 3.8, "mean_absolute_difference_in_changes_between_members_as_percent_of_their_mean_size": 133.3}}}, {"quantity": "the largest rise on the whole way from the reactants to the products, any desorption included, in eV", "methods_and_checks": ["Plane-wave PAW DFT on slabs in VASP 6.6.1, with no zero-point terms. A learned potential proposed the structures, r²SCAN+rVV10 converged them, and any other method is a single point on those. Where 17 saddles from the same search were set against experiments, mostly for small molecules on silicon and metals, r²SCAN+rVV10's energy from the gas was off by 0.38 eV on average (70% of their mean size), and too low in 16. Against seven measured activation energies of eliminations from silanes, halodisilanes and germanes in the gas, r²SCAN+rVV10 with zero-point terms was off by 0.18 eV on average (8%), and missed our mark on the changes between like reactions (0.28 eV off, or about 100% of their mean size). On those molecules ωB97M-V (7%) and CCSD(T) (5%) met our marks. The highest step of one atom's removal didn't predict the measured activation energies of eight whole etches of Si and SiO₂, and missed our mark. Three of those, all by halogens or their atoms, had a stage for which no path to a stable product was found, and the other five were off by 0.8 eV on average (about 80%). These checks, and any counts of repeated searches, are from calculations in our DFT code, another code. The quickest 26 of 28 steps that were searched afresh in both codes had the same sort of outcome, though in one a search found only a part of the path. Their r²SCAN+rVV10 barriers and other energies differed by a mean 0.018 eV (under 2%), and by at most 0.05 eV but for two reaction energies (0.13 and 0.28 eV), whose searches probably found different products. The other 2 weren't compared. RPBE has no dispersion term, so can put a state that dispersion binds, as it does a large adsorbed molecule, far too high. The methods' agreement is therefore also counted without it. A value “on a cluster” is a hybrid's on the slab, corrected to the named method on a cluster that is cut from it, and so isn't independent of that hybrid's."], "members": [{"member": "HCl", "note": "It counts from an adsorbed form off the path, in which the gas lies 5.6 Å from the nearest of the surface's reacting atoms, and 0.18 eV of it in r²SCAN+rVV10 is only the rise from there to the path's start.", "r²SCAN+rVV10": 1.83, "CCSD(T) on a cluster": 2.01, "HSE06-D3(BJ)": 1.84, "rev-vdW-DF2": 1.72, "RPBE": 1.89, "ωB97M-V on a cluster": 1.88}, {"member": "HF", "r²SCAN+rVV10": 1.66, "HSE06-D3(BJ)": 1.74, "rev-vdW-DF2": 1.58, "RPBE": 1.8}, {"member": "H₂O", "note": "Its own record lists a doubt.", "r²SCAN+rVV10": 1.86, "CCSD(T) on a cluster": 2.06, "HSE06-D3(BJ)": 1.9, "rev-vdW-DF2": 1.78, "RPBE": 2.08, "ωB97M-V on a cluster": 1.95}], "agreement": {"margin": 0.03, "all methods but CCSD(T) on a cluster and RPBE and ωB97M-V on a cluster": {"on_each_member's_sign": {"agree": 3, "disagree": 0}, "on_each_pair's_order": {"agree": 2, "disagree": 0, "too_close_to_tell": 1}}, "all methods": {"on_each_member's_sign": {"agree": 3, "disagree": 0}, "on_each_pair's_order": {"agree": 2, "disagree": 0, "too_close_to_tell": 1}}, "HSE06-D3(BJ) against r²SCAN+rVV10": {"on_each_member's_sign": {"agree": 3, "disagree": 0}, "on_each_pair's_order": {"agree": 2, "disagree": 0, "too_close_to_tell": 1}, "mean_difference": 0.0433, "mean_absolute_difference_as_percent_of_the_mean_size": 2.4, "mean_absolute_difference_in_changes_between_members_as_percent_of_their_mean_size": 35.0}, "rev-vdW-DF2 against r²SCAN+rVV10": {"on_each_member's_sign": {"agree": 3, "disagree": 0}, "on_each_pair's_order": {"agree": 2, "disagree": 0, "too_close_to_tell": 1}, "mean_difference": -0.09, "mean_absolute_difference_as_percent_of_the_mean_size": 5.0, "mean_absolute_difference_in_changes_between_members_as_percent_of_their_mean_size": 15.0}, "RPBE against r²SCAN+rVV10": {"on_each_member's_sign": {"agree": 3, "disagree": 0}, "on_each_pair's_order": {"agree": 2, "disagree": 0, "too_close_to_tell": 1}, "mean_difference": 0.14, "mean_absolute_difference_as_percent_of_the_mean_size": 7.9, "mean_absolute_difference_in_changes_between_members_as_percent_of_their_mean_size": 80.0}, "CCSD(T) on a cluster against r²SCAN+rVV10": {"on_each_member's_sign": {"agree": 2, "disagree": 0}, "on_each_pair's_order": {"agree": 0, "disagree": 0, "too_close_to_tell": 1}, "mean_difference": 0.19, "mean_absolute_difference_as_percent_of_the_mean_size": 10.3, "mean_absolute_difference_in_changes_between_members_as_percent_of_their_mean_size": 66.7}, "ωB97M-V on a cluster against r²SCAN+rVV10": {"on_each_member's_sign": {"agree": 2, "disagree": 0}, "on_each_pair's_order": {"agree": 0, "disagree": 0, "too_close_to_tell": 1}, "mean_difference": 0.07, "mean_absolute_difference_as_percent_of_the_mean_size": 3.8, "mean_absolute_difference_in_changes_between_members_as_percent_of_their_mean_size": 133.3}}}, {"quantity": "the saddle's energy from the gas, in eV", "methods_and_checks": ["Plane-wave PAW DFT on slabs in VASP 6.6.1, with no zero-point terms. A learned potential proposed the structures, r²SCAN+rVV10 converged them, and any other method is a single point on those. Where 17 saddles from the same search were set against experiments, mostly for small molecules on silicon and metals, r²SCAN+rVV10's energy from the gas was off by 0.38 eV on average (70% of their mean size), and too low in 16. Against seven measured activation energies of eliminations from silanes, halodisilanes and germanes in the gas, r²SCAN+rVV10 with zero-point terms was off by 0.18 eV on average (8%), and missed our mark on the changes between like reactions (0.28 eV off, or about 100% of their mean size). On those molecules ωB97M-V (7%) and CCSD(T) (5%) met our marks. The highest step of one atom's removal didn't predict the measured activation energies of eight whole etches of Si and SiO₂, and missed our mark. Three of those, all by halogens or their atoms, had a stage for which no path to a stable product was found, and the other five were off by 0.8 eV on average (about 80%). These checks, and any counts of repeated searches, are from calculations in our DFT code, another code. The quickest 26 of 28 steps that were searched afresh in both codes had the same sort of outcome, though in one a search found only a part of the path. Their r²SCAN+rVV10 barriers and other energies differed by a mean 0.018 eV (under 2%), and by at most 0.05 eV but for two reaction energies (0.13 and 0.28 eV), whose searches probably found different products. The other 2 weren't compared. RPBE has no dispersion term, so can put a state that dispersion binds, as it does a large adsorbed molecule, far too high. The methods' agreement is therefore also counted without it. A value “on a cluster” is a hybrid's on the slab, corrected to the named method on a cluster that is cut from it, and so isn't independent of that hybrid's."], "members": [{"member": "HCl", "r²SCAN+rVV10": 1.37, "CCSD(T) on a cluster": 1.55, "HSE06-D3(BJ)": 1.36, "rev-vdW-DF2": 1.3, "RPBE": 1.76, "ωB97M-V on a cluster": 1.42}, {"member": "HF", "r²SCAN+rVV10": 0.94, "CCSD(T) on a cluster": 1.2, "HSE06-D3(BJ)": 1.06, "rev-vdW-DF2": 0.93, "RPBE": 1.4, "ωB97M-V on a cluster": 1.07}, {"member": "H₂O", "note": "Its own record lists a doubt.", "r²SCAN+rVV10": 1.21, "CCSD(T) on a cluster": 1.46, "HSE06-D3(BJ)": 1.3, "rev-vdW-DF2": 1.19, "RPBE": 1.78, "ωB97M-V on a cluster": 1.35}], "agreement": {"margin": 0.03, "all methods but CCSD(T) on a cluster and RPBE and ωB97M-V on a cluster": {"on_each_member's_sign": {"agree": 3, "disagree": 0}, "on_each_pair's_order": {"agree": 3, "disagree": 0}}, "all methods": {"on_each_member's_sign": {"agree": 3, "disagree": 0}, "on_each_pair's_order": {"agree": 2, "disagree": 0, "too_close_to_tell": 1}}, "HSE06-D3(BJ) against r²SCAN+rVV10": {"on_each_member's_sign": {"agree": 3, "disagree": 0}, "on_each_pair's_order": {"agree": 3, "disagree": 0}, "mean_difference": 0.0667, "mean_absolute_difference_as_percent_of_the_mean_size": 6.3, "mean_absolute_difference_in_changes_between_members_as_percent_of_their_mean_size": 30.2}, "rev-vdW-DF2 against r²SCAN+rVV10": {"on_each_member's_sign": {"agree": 3, "disagree": 0}, "on_each_pair's_order": {"agree": 3, "disagree": 0}, "mean_difference": -0.0333, "mean_absolute_difference_as_percent_of_the_mean_size": 2.8, "mean_absolute_difference_in_changes_between_members_as_percent_of_their_mean_size": 14.0}, "CCSD(T) on a cluster against r²SCAN+rVV10": {"on_each_member's_sign": {"agree": 3, "disagree": 0}, "on_each_pair's_order": {"agree": 3, "disagree": 0}, "mean_difference": 0.23, "mean_absolute_difference_as_percent_of_the_mean_size": 19.6, "mean_absolute_difference_in_changes_between_members_as_percent_of_their_mean_size": 18.6}, "RPBE against r²SCAN+rVV10": {"on_each_member's_sign": {"agree": 3, "disagree": 0}, "on_each_pair's_order": {"agree": 2, "disagree": 0, "too_close_to_tell": 1}, "mean_difference": 0.473, "mean_absolute_difference_as_percent_of_the_mean_size": 40.3, "mean_absolute_difference_in_changes_between_members_as_percent_of_their_mean_size": 41.9}, "ωB97M-V on a cluster against r²SCAN+rVV10": {"on_each_member's_sign": {"agree": 3, "disagree": 0}, "on_each_pair's_order": {"agree": 3, "disagree": 0}, "mean_difference": 0.107, "mean_absolute_difference_as_percent_of_the_mean_size": 9.1, "mean_absolute_difference_in_changes_between_members_as_percent_of_their_mean_size": 20.9}}}, {"quantity": "the adsorption energy, in eV"}, {"quantity": "the reaction energy, in eV", "methods_and_checks": ["Plane-wave PAW DFT on slabs in VASP 6.6.1, with no zero-point terms. A learned potential proposed the structures, r²SCAN+rVV10 converged them, and any other method is a single point on those. Where 17 saddles from the same search were set against experiments, mostly for small molecules on silicon and metals, r²SCAN+rVV10's energy from the gas was off by 0.38 eV on average (70% of their mean size), and too low in 16. Against seven measured activation energies of eliminations from silanes, halodisilanes and germanes in the gas, r²SCAN+rVV10 with zero-point terms was off by 0.18 eV on average (8%), and missed our mark on the changes between like reactions (0.28 eV off, or about 100% of their mean size). On those molecules ωB97M-V (7%) and CCSD(T) (5%) met our marks. The highest step of one atom's removal didn't predict the measured activation energies of eight whole etches of Si and SiO₂, and missed our mark. Three of those, all by halogens or their atoms, had a stage for which no path to a stable product was found, and the other five were off by 0.8 eV on average (about 80%). These checks, and any counts of repeated searches, are from calculations in our DFT code, another code. The quickest 26 of 28 steps that were searched afresh in both codes had the same sort of outcome, though in one a search found only a part of the path. Their r²SCAN+rVV10 barriers and other energies differed by a mean 0.018 eV (under 2%), and by at most 0.05 eV but for two reaction energies (0.13 and 0.28 eV), whose searches probably found different products. The other 2 weren't compared. RPBE has no dispersion term, so can put a state that dispersion binds, as it does a large adsorbed molecule, far too high. The methods' agreement is therefore also counted without it. A value “on a cluster” is a hybrid's on the slab, corrected to the named method on a cluster that is cut from it, and so isn't independent of that hybrid's."], "members": [{"member": "HCl", "note": "It's to the lowest product found, which is at another bond or site than the path. The path's own is +0.91 eV in r²SCAN+rVV10.", "r²SCAN+rVV10": 0.08, "HSE06-D3(BJ)": 0.11, "rev-vdW-DF2": 0.1, "RPBE": 0.57}, {"member": "HF", "note": "It's to the lowest product found, which is at another bond or site than the path. The path's own is +0.60 eV in r²SCAN+rVV10.", "r²SCAN+rVV10": -0.45, "HSE06-D3(BJ)": -0.3, "rev-vdW-DF2": -0.34, "RPBE": -0.08}, {"member": "H₂O", "note": "Its own record lists a doubt. It's to the lowest product found, which is at another bond or site than the path. The path's own is +0.93 eV in r²SCAN+rVV10.", "r²SCAN+rVV10": -0.19, "HSE06-D3(BJ)": -0.07, "rev-vdW-DF2": -0.12, "RPBE": 0.28}], "agreement": {"margin": 0.03, "all methods but RPBE": {"on_each_member's_sign": {"agree": 3, "disagree": 0}, "on_each_pair's_order": {"agree": 3, "disagree": 0}}, "all methods": {"on_each_member's_sign": {"agree": 2, "disagree": 1}, "on_each_pair's_order": {"agree": 3, "disagree": 0}}, "HSE06-D3(BJ) against r²SCAN+rVV10": {"on_each_member's_sign": {"agree": 3, "disagree": 0}, "on_each_pair's_order": {"agree": 3, "disagree": 0}, "mean_difference": 0.1, "mean_absolute_difference_as_percent_of_the_mean_size": 41.7, "mean_absolute_difference_in_changes_between_members_as_percent_of_their_mean_size": 22.6}, "rev-vdW-DF2 against r²SCAN+rVV10": {"on_each_member's_sign": {"agree": 3, "disagree": 0}, "on_each_pair's_order": {"agree": 3, "disagree": 0}, "mean_difference": 0.0667, "mean_absolute_difference_as_percent_of_the_mean_size": 27.8, "mean_absolute_difference_in_changes_between_members_as_percent_of_their_mean_size": 17.0}, "RPBE against r²SCAN+rVV10": {"on_each_member's_sign": {"agree": 2, "disagree": 1}, "on_each_pair's_order": {"agree": 3, "disagree": 0}, "mean_difference": 0.443, "mean_absolute_difference_as_percent_of_the_mean_size": 184.7, "mean_absolute_difference_in_changes_between_members_as_percent_of_their_mean_size": 22.6}}}]}